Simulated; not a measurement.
{"formula": "NaCrP2S6", "space_group": "P2_1/c", "property": "magnetic ground state among collinear orders", "method": {"name": "r²SCAN", "program": "dft", "known_error": "On insulators without a U in our tests, it told rightly whether a magnet has a net moment or is an antiferromagnet in 124 of 135, missed measured ordered moments by 0.4 μB on average, and gave an order to 9 of 22 that really have none. Its competing phases and elements may have used one too. Put on one zero, their energies agreed within 0.13 meV per atom in nine of ten, but about one magnetic run in fifty ended in another state."}, "notes": ["The moments are spins alone, and a site's is that within a sphere whose radius is about 0.4 of its atom's shortest bond."], "caution": "Some of these results are doubtful; see the notes after them.", "structure": {"cell": {"a": 7.309, "b": 5.91, "c": 22.472, "beta": 108.63}, "sites": [["Na", "4e", 0.241, 0.0683, 0.2786], ["Cr", "4e", 0.0236, 0.7484, 0.5396], ["P", "4e", 0.0837, 0.7426, 0.8852], ["P", "4e", 0.2276, 0.2433, 0.1283], ["S", "4e", 0.1558, 0.0892, 0.397], ["S", "4e", 0.1517, 0.6187, 0.3153], ["S", "4e", 0.1871, 0.5798, 0.4713], ["S", "4e", 0.2306, 0.0803, 0.547], ["S", "4e", 0.2835, 0.5905, 0.6248], ["S", "4e", 0.3726, 0.1039, 0.7067]], "relaxed_in": "r²SCAN", "starting_structure": "a calculated one from the Materials Cloud three-dimensional crystals database, as copied in the data set Massive Atomic Diversity"}, "values": {"magnetic_order": "antiferromagnetic", "kind_of_order_is_decided_in_this_method": true, "net_moment_μB_per_formula_unit": 0.0, "site_moments_μB": {"Cr": [2.7, -2.7]}, "list_of_orders": [{"order": "spins opposed in all of the Cr–Cr pairs at 3.39 Å, all at 3.43 Å, all at 7.31 Å and all at 10.02 Å", "energy_meV_per_magnetic_atom": -32}, {"order": "the ground state's order (spins opposed in all of the Cr–Cr pairs at 3.39 Å, all at 3.43 Å, none at 7.31 Å and none at 10.02 Å)", "energy_meV_per_magnetic_atom": -32}, {"order": "spins opposed in all of the Cr–Cr pairs at 3.39 Å, all at 3.43 Å, all at 7.31 Å and none at 10.02 Å", "energy_meV_per_magnetic_atom": -31}, {"order": "spins opposed in all of the Cr–Cr pairs at 3.39 Å, none at 3.43 Å, all at 7.31 Å and half at 10.02 Å", "energy_meV_per_magnetic_atom": -12.9}, {"order": "parallel spins", "energy_meV_per_magnetic_atom": 0}]}, "ground_state": {"method": "r²SCAN", "program": "dft", "energy_above_hull_meV_per_atom": 12}, "notes_on_the_results": {"notes": ["By their coarse meshes of k-points, the list's energies can be several meV off.", "The crystal lies 12 meV per atom above another structure of this formula, one from the Materials Project in space group Fdd2.", "Spins are opposed in all of the Cr–Cr pairs at 3.39 Å and in all at 3.43 Å. The spins form (001) layers 1.7 to 9.0 Å apart, two up and two down.", "This is the lowest state found from 21 collinear starts. The list's distances and energies, per Cr, are from rougher runs with fewer k-points, on one structure close to the final one. With the two compared states relaxed and with the full k-points, this state lies 19.9 meV per Cr below parallel spins. The list leaves out further states, from −8.5 up.", "Without a U, the gap in r²SCAN of a compound with moments on an open d shell can be several times too narrow."]}}